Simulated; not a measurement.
{"series": "Zr through openings in monolayer 1H-WS₂", "what_changes": "the opening", "about": "These values are gathered from the members' own records, and the series may have further members that aren't given here. A pair of members is compared in the methods that have both. The methods disagree on it if two put it in opposite orders, each by more than any stated margin, and it's otherwise too close to tell if one is within that margin. Signs are counted likewise. A percentage is null where the mean size is within the margin. Agreement between methods doesn't show that they're right.", "quantities": [{"quantity": "the barrier for one neutral atom to pass through, from where it lands on the upper face (0 where it falls into the opening; a low one can hide a deep trap, as it leaves out the energy to get away), in eV", "methods_and_checks": ["Plane-wave PAW DFT in our DFT code, on a neutral, free-standing sheet. r²SCAN+rVV10 (in TaS₂ and NbS₂, rev-vdW-DF2) relaxed the minima and paths, which the learned potential PET-MAD-S 1.6 proposed, and the other functionals are single points at its structures. The barriers are unchecked, as we found no measured one for a metal's passage through a known opening. Against related measurements, mostly on supported sheets or bulk crystals, r²SCAN+rVV10 missed two of our marks. Taking a top under the free atom's energy plus 0.3 eV as passable, it gave 4 of 5 reported outcomes (3 of them inferred with DFT's help), but not the only one that was blocked, Au at bilayer silica. For K on graphene it gave a binding 46% (0.46 eV) stronger, and a height just over 7% lower, than those on graphite, against marks of 25% and 7%. It met our marks on 6 bond lengths in graphene's holes (1.2% off on average; 4 are EXAFS fits of N-doped carbon powders) and on adatoms' sites and magnetism (5 of 6 right, but not Co's site). The search can miss a lower path or minimum. A second one, with other random starts and twice the effort, moved 5 of 58 random cases' barriers by over 0.1 eV: one down by 0.4 eV (53%), and four up by 8 to 14%. Another learned potential led DFT to a barrier over 0.1 eV lower in 2 of 27 (by 4 to 5%), and to such a deeper minimum in 1 of 28 (by 7% of its binding). Cells about twice as large moved 10 barriers by 0.05 eV on average (1.5% of their mean, but 45% of the smallest), and their binding energies by up to 7%, though the cases that depend most on the k-mesh weren't among them. In 4 cases VASP, on the same structures, differed by up to 0.02 eV in the barrier (at most 8%) and up to 0.13 eV in the binding energy (29% of that one)."], "members": [{"member": "O in place of one S of the upper face", "note": "In r²SCAN+rVV10 the cell's moment is 2 μB at the upper landing and 0 at the top, so the barrier assumes that the spin changes freely on the way.", "r²SCAN+rVV10": 3.81, "HSE06+rVV10": 3.55, "rev-vdW-DF2": 3.82, "RPBE": 4.0}, {"member": "no defect", "note": "In r²SCAN+rVV10 the cell's moment is 4 μB at the upper landing and 0 at the top, so the barrier assumes that the spin changes freely on the way.", "r²SCAN+rVV10": 3.55, "HSE06+rVV10": 3.14, "rev-vdW-DF2": 3.48, "RPBE": 3.91}, {"member": "one S vacancy in the upper face", "r²SCAN+rVV10": 7.06, "HSE06+rVV10": 6.92, "rev-vdW-DF2": 7.05, "RPBE": 7.17}, {"member": "one W vacancy", "note": "From above the atom relaxes as far as it does from below, so no barrier was found on the way in. What holds it back is the depth of its minimum. In r²SCAN+rVV10 the opening holds the atom 11.2 eV more tightly than the perfect sheet does, so getting away costs more than passing.", "r²SCAN+rVV10": 0.0}, {"member": "two S vacancies, one in each face and as close as they can be", "HSE06+rVV10": 4.74, "rev-vdW-DF2": 4.94, "RPBE": 5.28}, {"member": "two neighbouring S vacancies in the upper face", "note": "On the way from below the atom meets a trap, out of which it has to climb about 2.8 eV in r²SCAN+rVV10, more than the barrier from that side.", "r²SCAN+rVV10": 4.92, "HSE06+rVV10": 4.94, "rev-vdW-DF2": 4.74, "RPBE": 5.03}, {"member": "a vacancy of one W and three of its S neighbours (cut from the upper face)", "note": "From above the atom relaxes as far as it does from below, so no barrier was found on the way in. What holds it back is the depth of its minimum. From below, another drop stopped further out, at a height of -1.6 Å and 1.5 eV higher in r²SCAN+rVV10, and the hop in from there wasn't climbed. In r²SCAN+rVV10 the opening holds the atom 6.1 eV more tightly than the perfect sheet does, so getting away costs more than passing.", "r²SCAN+rVV10": 0.0}, {"member": "two neighbouring empty S columns", "note": "A trap lies on the path, out of which the atom has to climb about 3.8 eV in r²SCAN+rVV10, more than the barrier from above. In r²SCAN+rVV10 the opening holds the atom 4.2 eV more tightly than the perfect sheet does, so getting away costs more than passing.", "r²SCAN+rVV10": 3.36, "HSE06+rVV10": 3.42, "rev-vdW-DF2": 3.44, "RPBE": 3.71}, {"member": "a vacancy of one W and all its six S neighbours", "note": "In r²SCAN+rVV10 the opening holds the atom 6.8 eV more tightly than the perfect sheet does, so getting away costs more than passing. ", "r²SCAN+rVV10": 0.33, "HSE06+rVV10": 0.25, "rev-vdW-DF2": 0.23, "RPBE": 0.3}]}, {"quantity": "the atom's binding energy in the deepest minimum that was found at the opening with the sheet's atoms in their places, from the free atom (positive where it binds), in eV", "methods_and_checks": ["Plane-wave PAW DFT in our DFT code, on a neutral, free-standing sheet. r²SCAN+rVV10 (in TaS₂ and NbS₂, rev-vdW-DF2) relaxed the minima and paths, which the learned potential PET-MAD-S 1.6 proposed, and the other functionals are single points at its structures. The barriers are unchecked, as we found no measured one for a metal's passage through a known opening. Against related measurements, mostly on supported sheets or bulk crystals, r²SCAN+rVV10 missed two of our marks. Taking a top under the free atom's energy plus 0.3 eV as passable, it gave 4 of 5 reported outcomes (3 of them inferred with DFT's help), but not the only one that was blocked, Au at bilayer silica. For K on graphene it gave a binding 46% (0.46 eV) stronger, and a height just over 7% lower, than those on graphite, against marks of 25% and 7%. It met our marks on 6 bond lengths in graphene's holes (1.2% off on average; 4 are EXAFS fits of N-doped carbon powders) and on adatoms' sites and magnetism (5 of 6 right, but not Co's site). The search can miss a lower path or minimum. A second one, with other random starts and twice the effort, moved 5 of 58 random cases' barriers by over 0.1 eV: one down by 0.4 eV (53%), and four up by 8 to 14%. Another learned potential led DFT to a barrier over 0.1 eV lower in 2 of 27 (by 4 to 5%), and to such a deeper minimum in 1 of 28 (by 7% of its binding). Cells about twice as large moved 10 barriers by 0.05 eV on average (1.5% of their mean, but 45% of the smallest), and their binding energies by up to 7%, though the cases that depend most on the k-mesh weren't among them. In 4 cases VASP, on the same structures, differed by up to 0.02 eV in the barrier (at most 8%) and up to 0.13 eV in the binding energy (29% of that one)."], "members": [{"member": "O in place of one S of the upper face", "note": "In r²SCAN+rVV10 a minimum with an atom of the sheet out of its place lies 0.51 eV deeper.", "r²SCAN+rVV10": 3.34, "HSE06+rVV10": 3.67, "rev-vdW-DF2": 3.7, "RPBE": 2.72}, {"member": "no defect", "r²SCAN+rVV10": 2.22, "HSE06+rVV10": 2.35, "rev-vdW-DF2": 2.5, "RPBE": 1.76}, {"member": "one S vacancy in the upper face", "r²SCAN+rVV10": 6.29, "HSE06+rVV10": 6.73, "rev-vdW-DF2": 6.51, "RPBE": 5.54}, {"member": "one W vacancy", "r²SCAN+rVV10": 13.46, "HSE06+rVV10": 14.46, "rev-vdW-DF2": 13.33, "RPBE": 12.22}, {"member": "two S vacancies, one in each face and as close as they can be", "r²SCAN+rVV10": 5.76, "HSE06+rVV10": 6.24, "rev-vdW-DF2": 5.99, "RPBE": 5.04}, {"member": "two neighbouring S vacancies in the upper face", "r²SCAN+rVV10": 6.44, "HSE06+rVV10": 6.86, "rev-vdW-DF2": 6.68, "RPBE": 5.74}, {"member": "a vacancy of one W and three of its S neighbours (cut from the upper face)", "r²SCAN+rVV10": 8.34, "HSE06+rVV10": 8.85, "rev-vdW-DF2": 8.61, "RPBE": 7.79}, {"member": "two neighbouring empty S columns", "note": "In r²SCAN+rVV10 a minimum with an atom of the sheet out of its place lies 0.47 eV deeper.", "r²SCAN+rVV10": 6.4, "HSE06+rVV10": 6.9, "rev-vdW-DF2": 6.62, "RPBE": 5.67}, {"member": "a vacancy of one W and all its six S neighbours", "r²SCAN+rVV10": 9.07, "HSE06+rVV10": 9.23, "rev-vdW-DF2": 9.42, "RPBE": 8.7}], "agreement": {"margin": 0.1, "all methods": {"on_each_member's_sign": {"agree": 9, "disagree": 0}, "on_each_pair's_order": {"agree": 35, "disagree": 0, "too_close_to_tell": 1}}, "HSE06+rVV10 against r²SCAN+rVV10": {"on_each_member's_sign": {"agree": 9, "disagree": 0}, "on_each_pair's_order": {"agree": 35, "disagree": 0, "too_close_to_tell": 1}, "mean_difference": 0.441, "mean_absolute_difference_as_percent_of_the_mean_size": 6.5, "mean_absolute_difference_in_changes_between_members_as_percent_of_their_mean_size": 7.3}, "rev-vdW-DF2 against r²SCAN+rVV10": {"on_each_member's_sign": {"agree": 9, "disagree": 0}, "on_each_pair's_order": {"agree": 35, "disagree": 0, "too_close_to_tell": 1}, "mean_difference": 0.227, "mean_absolute_difference_as_percent_of_the_mean_size": 3.8, "mean_absolute_difference_in_changes_between_members_as_percent_of_their_mean_size": 3.7}, "RPBE against r²SCAN+rVV10": {"on_each_member's_sign": {"agree": 9, "disagree": 0}, "on_each_pair's_order": {"agree": 35, "disagree": 0, "too_close_to_tell": 1}, "mean_difference": -0.682, "mean_absolute_difference_as_percent_of_the_mean_size": 10.0, "mean_absolute_difference_in_changes_between_members_as_percent_of_their_mean_size": 7.1}}}]}